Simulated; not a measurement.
{"formula": "Pr2O3", "space_group": "P-3m1", "property": "the gap in a hybrid made for molecules, with unscreened exchange at long range", "method": {"name": "a long-range corrected hybrid, starting from the crystal as relaxed in r²SCAN", "program": "dft", "settings": {"hybrid": "LC-wPBE"}, "run_in": "LC-ωPBE", "as_run": ["The DFT code calculated the crystal as relaxed in r²SCAN, with no atom moved, in LC-ωPBE, which has no exact exchange at short range and 100% at long range, on PBE."], "in_general": "CAM-B3LYP (Yanai et al., 2004) and LC-ωPBE (Vydrov and Scuseria, 2006) lack a crystal's screening. Spin–orbit coupling and zero-point motion are left out. Allowing for those, in our tests CAM-B3LYP's gaps were 1 to 3 eV too wide in semiconductors and main-group oxides, and LC-ωPBE's 4 to 5, reaching 5 and 7 with partly filled d shells. CAM-B3LYP was within about 1 eV in alkali halides and alkaline-earth fluorides. The DFT code gives the levels and the moments. Our own scripts find the band edges, taking levels between the k-mesh's points from a like hybrid of shorter range.", "caveats": ["The 4f electrons of Pr are held in the core, so these bands lack their levels, some of which may really lie inside a gap.", "A structure of 1926 has it in P321. This is the accepted one, in P-3m1.", "Our PAW files hold the 4f electrons of Pr in the core, as those of a trivalent ion, so its 4f moments and levels are left out unless a method treats that shell by name."]}, "notes": ["The DFT code calculated the crystal as relaxed in r²SCAN, with no atom moved, in LC-ωPBE, which has no exact exchange at short range and 100% at long range, on PBE.", "The 4f electrons of Pr are held in the core, so these bands lack their levels, some of which may really lie inside a gap."], "structure": {"cell": {"a": 3.895, "c": 6.087}, "sites": [["Pr", "2d", "1/3", "2/3", 0.2475], ["O", "1a", 0, 0, 0], ["O", "2d", "1/3", "2/3", 0.6453]], "relaxed_in": "r²SCAN", "starting_structure": "a calculated one from the Materials Project"}, "values": {"band_gap_by_LC-ωPBE_in_eV": 10.58}, "notes_on_the_results": {"notes": ["Band gap (LC-ωPBE): 10.58 eV, indirect, from Γ to K. The least direct gap is 10.96 eV, at K. r²SCAN's own gap is 4.17 eV, and its least direct gap is 4.50 eV."]}, "run_times": {"this_calculation": ["LC-ωPBE single point (5 atoms, 75 k-points): 10 s on 16 vCPUs (AMD EPYC).", "The DFT code, double-range-separated hybrid single point with band energies (5 atoms, 75 k-points, bands at 8 k-points): 1.8 min on 16 vCPUs (Intel Xeon).", "Together these used 31 vCPU-minutes."]}}